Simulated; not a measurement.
{"formula": "Y5ScSe6", "space_group": "C2/m", "property": "electric field gradients and quadrupole couplings", "method": {"name": "r²SCAN", "program": "dft", "known_error": "In our tests on 74 crystals, 83 quadrupole couplings of various elements lay typically 10% from the measured ones, and within 25% four times in five, though small ones can be far off."}, "notes": ["The gradients are for atoms at rest. Vzz is the tensor's principal value of largest size. A coupling is the size of eQVzz/h, for the isotope's tabulated quadrupole moment Q (Stone, IAEA, INDC(NDS)-0833, 2021). A site's number counts its element's sites in the structure's order."], "caution": "Some of these results are doubtful; see the notes after them.", "values": {"sites": {"Y1": {"Vzz_1e21_V_per_m2": 1.85, "asymmetry": 0.1}, "Y2": {"Vzz_1e21_V_per_m2": -0.91, "asymmetry": 0.17}, "Y3": {"Vzz_1e21_V_per_m2": 0.24, "asymmetry": 0.88}, "Sc": {"Vzz_1e21_V_per_m2": 0.27, "asymmetry": 0.12, "Vzz_axis": "towards a neighbouring Se", "isotope": "45Sc", "quadrupole_coupling_size_MHz": 1.42, "highest_NQR_line_MHz": 0.304}, "Se1": {"Vzz_1e21_V_per_m2": 1.4, "asymmetry": 0.63}, "Se2": {"Vzz_1e21_V_per_m2": 1.48, "asymmetry": 0.24}}}, "structure": {"cell": {"a": 6.986, "b": 12.141, "c": 7.005, "beta": 109.59}, "sites": [["Y", "2a", 0, 0, 0], ["Y", "4g", 0, 0.3284, 0], ["Y", "4h", 0, 0.1666, 0.5], ["Sc", "2d", 0, 0.5, 0.5], ["Se", "4i", 0.2584, 0, 0.7478], ["Se", "8j", 0.2431, 0.338, 0.7433]], "relaxed_in": "r²SCAN", "starting_structure": "a calculated one from the Alexandria database"}, "ground_state": {"method": "r²SCAN", "program": "dft", "energy_above_hull_meV_per_atom": 13, "magnetic_order": "none"}, "notes_on_the_results": {"notes": ["At Sc, a coarser mesh of k-points changes the gradient by 8%.", "At Y1, Y2, Y3, Se1 and Se2, a coarser mesh of k-points may change the gradient by up to a quarter, or by 0.04 × 10²¹ V/m² where it is small.", "Where the asymmetry is near 1, Vzz's sign and axis say little."]}, "run_times": {"this_property": ["r²SCAN single point with electric field gradients, 2 runs (12 atoms): 14 s (288 k-points) and 31 s (9×9×9 k-mesh) on 16 vCPUs (AMD EPYC)."]}}